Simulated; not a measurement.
{"formula": "Sr2InTaO6", "space_group": "Fm-3m", "property": "band gap under pressure", "method": {"name": "r²SCAN, from cells of slightly less and more volume with the shape and atoms relaxed, at 0 K", "program": "dft", "known_error": "In our tests of r²SCAN on nine mostly stiff crystals without moments, the gap's dE/d ln V was on average 1.0 eV from the measured one and its dE/dP 7 meV per GPa, though a soft crystal's error per GPa can be many times that."}, "notes": ["The slopes leave out spin–orbit coupling, which can change them.", "The remaining notes are on the crystal's structure and ground state.", "In a wide-gap oxide of Ti, V, Nb, Ta, Mo or W, the gap in r²SCAN is typically 0 to 15% below the measured edge of absorption, by our tests.", "With spin–orbit coupling a gap in r²SCAN is usually too narrow, so it needn't be nearer the real one than the gap without."], "structure": {"cell": {"a": 8.174}, "sites": [["Sr", "8c", 0.25, 0.25, 0.25], ["In", "4a", 0, 0, 0], ["Ta", "4b", 0.5, 0.5, 0.5], ["O", "24e", 0.2589, 0, 0]], "relaxed_in": "r²SCAN", "starting_structure": "a calculated one from the Materials Project"}, "values": {"gap_slope_with_pressure_meV_per_GPa": 20.0, "gap_slope_with_log_volume_eV": -3.33, "least_direct_gap_slope_with_log_volume_eV": -3.33, "hydrostatic_bulk_modulus_GPa": 166}, "ground_state": {"method": "r²SCAN", "program": "dft", "energy_above_hull_meV_per_atom": 38, "band_gap_eV": 4.9, "band_gap_with_spin_orbit_eV": 4.79, "magnetic_order": "none"}, "notes_on_the_results": {"notes": ["With 2% less and more volume (steps of 0.02 in ln V), and the shape and atoms relaxed, the pressure changes by +3.48 and −3.17 GPa, which is a bulk modulus of 166 GPa.", "The r²SCAN gap changes by +67 meV when squeezed and by −66 meV when stretched, so dE/d ln V is −3.33 eV and dE/dP is 20.0 meV per GPa.", "The gap stays direct, so the least direct gap has nearly the same slope.", "The remaining notes are on the crystal's structure and ground state.", "The crystal lies 38 meV per atom above another structure of this formula, a measured one (COD 1544359) in space group P2_1/c."]}, "run_times": {"this_property": ["r²SCAN relaxation in a fixed cell, 3 runs (10 atoms, 7×7×7 k-mesh): from 11 s (2 steps) to 14 s (3 steps) on 4 vCPUs (AMD EPYC), summing to 38 s.", "r²SCAN single point with band energies, 3 runs (10 atoms, 4×4×4 k-mesh, bands at 22 k-points): 7 s each on 4 vCPUs (AMD EPYC), summing to 21 s.", "Together these used 3.9 vCPU-minutes."]}}